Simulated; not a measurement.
{"formula": "Y2MgAg6", "space_group": "C2/m", "property": "optical response and colour of a metal", "method": {"name": "r²SCAN", "program": "dft", "known_error": "In our tests on 21 metals, its reflectance near 633 nm missed the measured one by 4 percentage points in the median, but by 19 to 28 in copper, TiN and AuAl₂, and in an earlier test by 38 in VN."}, "notes": ["The spectrum is that of independent particles, without local fields or spin–orbit coupling. The free electrons' damping isn't calculated, but taken as 0.1 eV. The transitions between bands are smeared by 0.1 eV, and their lifetimes, which would smooth peaks and dips, are left out.", "A reflectance is a flat surface's at normal incidence, and the colour is that of its mirror reflection in daylight. They and ε are means over polarisations. The film is free-standing and has that mean ε, and the sunlight is AM1.5G. The sphere is far smaller than the wavelength, and a value for a range is a mean over photon energy.", "r²SCAN puts the filled d bands of Ag too high, so any transitions from them begin too low, in a true metal by some tenths of an eV.", "The lowest plasmon is taken as the first energy at which ε₁ rises through zero with an ε₂ under 2, or under 5 if that zero is sharp. The strongest peak of energy loss can lie far higher. Over 8 eV ε₁ often grazes zero, so the plasmon can be many eV wide, and another zero could have counted. Its energy hasn't been tested against measurement."], "values": {"unscreened_plasma_energy_of_free_electrons_eV": 4.15, "least_unscreened_plasma_energy_over_polarisations_eV": 3.92, "polarisation_of_plasmon_and_onset": "in the direction in which the crystal conducts best", "lowest_plasmon_eV": 10.58, "interband_onset_eV": null, "reflectance_percent": {"450 nm": 47, "550 nm": 51, "633 nm": 48, "650 nm": 48}, "permittivity_at_633_nm": {"ε1": -1.1, "ε2": 12}, "interband_ε2": {"0.5 eV": 58, "0.75 eV": 44, "1 eV": 30, "1.25 eV": 19, "1.5 eV": 14, "2 eV": 13, "3 eV": 10, "5 eV": 5.3}, "plasmonic_quality_−ε1/ε2_at_633_nm": 0.09, "colour_CIELAB": {"L*": 76, "a*": -2, "b*": 3, "C*": 3}, "sunlight_absorbed_by_an_opaque_piece_percent": 40, "daylight_through_a_10_nm_film_percent": 34, "width_of_hyperbolic_range_eV": 0.0, "absorption_of_a_small_sphere_in_water_um2_per_um3": {"400 to 700 nm": 22, "700 to 1350 nm": 7.6}, "mean_interband_ε2_from_800_to_2500_nm": 31}, "structure": {"cell": {"a": 5.219, "b": 15.531, "c": 5.174, "beta": 119.06}, "sites": [["Y", "4g", 0, 0.1611, 0], ["Mg", "2c", 0, 0, 0.5], ["Ag", "4i", 0.3649, 0, 0.1879], ["Ag", "8j", 0.1679, 0.3333, 0.3357]], "relaxed_in": "r²SCAN", "starting_structure": "a calculated one from the Alexandria database"}, "ground_state": {"method": "r²SCAN", "program": "dft", "energy_above_hull_meV_per_atom": 69, "magnetic_order": "none"}, "notes_on_the_results": {"notes": ["The free electrons' plasma energy is 4.15 eV (4.4 at 57° from c, 4.1 at 28° from a and 3.9 along b). The plasmon is given for light polarised in the direction in which the crystal conducts best. That polarisation's ε₁ first rises through zero at 1.96 eV, but with an ε₂ of 12 that is too damped to count as a plasmon. The lowest zero that is sharp, or has little loss, is the plasmon at 10.58 eV.", "For light polarised in the direction in which the crystal conducts best, the ε₂ of the transitions between bands is already over 1 at 0.3 eV, the lowest energy that is looked at, so no onset is given. A clear window, in which it stays under 1 just above the plasmon, is looked for only where the plasmon lies under 5 eV.", "At 633 nm, by axis, ε is −4.6 + 13i along b, −0.82 + 14i perpendicular to the bc plane and 2.1 + 10i along c. Depending on the polarisation, the reflectance runs from 39 to 55%, a contrast of 16 points.", "The absorption of a small sphere of it in water has no strong, clear peak between 0.5 and 5 eV, but rises to 86 μm² per μm³ by 5 eV. The sphere's plasmon needs ε₁ near −3.5 and a small ε₂.", "From 1.82 eV to 3.25 eV, ε₁ is negative for one polarisation and positive for another. But to count as hyperbolic it has to be larger in size than ε₂ in both, and no such range is 0.05 eV wide. Within that stretch it comes nearest at 2.32 eV, where ε is −5.2 + 10i along b and 3.7 + 12i at 7° from c."]}, "run_times": {"this_property": ["r²SCAN single point with independent-particle optics (9 atoms, 375 k-points, 137 bands, k·p interpolation between the k-points): 65 s on 16 vCPUs (Intel Xeon)."]}}